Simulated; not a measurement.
{"formula": "RbUIrO6", "space_group": "Imma", "property": "band gap", "method": {"name": "HSE06, without phonons or spin–orbit coupling", "program": "The DFT code (and the DFT code for the ground state's spin–orbit coupling)", "known_error": "In our one test on a magnet of a 4d or 5d metal HSE06's gap was about 2 eV wider than the measured one, and in 44 magnetic insulators of 3d metals it missed by 0.7 eV on average."}, "notes": ["Spin–orbit coupling, which is left out, may narrow this gap, as it does those of UO₃'s forms by 0.4 to 1.0 eV (Wei et al., 2025).", "Without it, HSE06's gaps for four of those are 0.3 to 1.3 eV wider than the measured ones.", "HSE06 with spin–orbit coupling isn't set up here for magnets.", "An atomic sphere holds only a third to three quarters of a 4d or 5d ion's spin.", "The remaining notes are on the crystal's structure and ground state.", "The ground state's two gaps alone don't show whether spin–orbit coupling has inverted the bands.", "The magnetic orders were compared without spin–orbit coupling, which is strong on Ir, and can change which is lowest.", "r²SCAN can choose the wrong magnetic order, or give one to a crystal that really has none."], "caution": "Some of these results are doubtful; see the notes after them.", "structure": {"cell": {"a": 7.171, "b": 7.841, "c": 10.615}, "sites": [["Rb", "4e", 0, 0.25, 0.6129], ["U", "4a", 0, 0, 0], ["Ir", "4c", 0.25, 0.25, 0.25], ["O", "4e", 0, 0.25, 0.2919], ["O", "4e", 0, 0.25, 0.9226], ["O", "16j", 0.2071, 0.0717, 0.1227]], "relaxed_in": "r²SCAN", "starting_structure": "a calculated one from the Alexandria database"}, "values": {"band_gap_eV": 1.15, "gap_type": "direct", "valence_top_at": "Γ", "conduction_bottom_at": "Γ", "least_direct_gap_eV": 1.15, "band_gap_with_spin_orbit_eV": null, "sizes_of_the_largest_moments_within_atomic_spheres_μB": {"Ir": 0.66}}, "ground_state": {"method": "r²SCAN", "program": "The DFT code, and the DFT code for spin–orbit coupling, in r²SCAN's locally collinear form", "energy_above_hull_meV_per_atom": 61, "band_gap_eV": 0.1, "band_gap_with_spin_orbit_eV": 0.08, "magnetic_order": "antiferromagnetic"}, "notes_on_the_results": {"notes": ["HSE06 can hold up moments and open a false gap in a compound of a 4d or 5d metal that is really a metal, as many ruthenates and molybdates are.", "The remaining notes are on the crystal's structure and ground state.", "Against the structure on which the magnetic orders were first compared, the lowest one's relaxation shifts atoms by up to 0.10 Å.", "Spin–orbit coupling takes the ground state's largest spin moment from 0.43 to 0.30 μB.", "The two runs' gaps are 0.08 eV with the coupling and 0.11 eV without it. The gap with the coupling is given as it stands, so its difference from the ground state's own gap includes the change of PAW data. The run with the coupling was started afresh, and also from larger moments. The starts ended within 0.1 meV per atom of each other, and the first is given.", "With spin–orbit coupling, Ir's spin density can point many ways within each atom, and r²SCAN has no unique form for that. The run with it takes the locally collinear form, which follows the spin's direction at each point. The gap and Ir's spin can depend strongly on that choice, and on the code. The projected form, which is the DFT code's default and takes only the spin along one axis, tends to give narrower gaps, and the multicollinear form wider ones. None is known to be the most accurate."]}, "run_times": {"this_property": ["HSE06 single point with band energies, 2 runs (18 atoms, 3×3×3 k-mesh, spin-polarised): 8.4 min (bands at 10 k-points) and 9.9 min (bands at 5 k-points) on 16 vCPUs (Intel Xeon)."]}}